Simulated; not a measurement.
{"formula": "Ni5SnSb", "space_group": "P4/mmm", "property": "Mössbauer parameters", "of": {"nucleus": "121Sb"}, "method": {"name": "r²SCAN", "program": "dft", "known_error": "In our tests its isomer shifts missed 16 measured ones by 0.5 mm/s on average, and its quadrupole couplings missed 83 measured ones of various elements, three of them Sb's, by 10% in the median."}, "notes": ["The parameters are for atoms at rest. Velocities are for the γ ray of 37.13 keV. The coupling is eQVzz, for the ground level's tabulated quadrupole moment Q of −543 mb (Stone, IAEA, INDC(NDS)-0833, 2021).", "The isomer shift is against InSb, from the density at the nucleus by a straight line that is fitted to the measured shifts of 16 sites. In our tests that line put InSb itself at +0.47 mm/s, and not at zero. How well it ranks similar crystals hasn't been tested.", "Spin–orbit coupling is left out, which can move the gradients at and beside Sn and Sb. In our tests it moved some heavy elements' by next to nothing, and Bi's in Bi₂Se₃ by over half."], "structure": {"cell": {"a": 3.716, "c": 7.037}, "sites": [["Ni", "1a", 0, 0, 0], ["Ni", "4i", 0, 0.5, 0.2564], ["Sn", "1c", 0.5, 0.5, 0], ["Sb", "1b", 0, 0, 0.5]], "relaxed_in": "r²SCAN", "starting_structure": "a calculated one from the Open Quantum Materials Database"}, "values": {"sites": {"Sb": {"isomer_shift_mm_per_s": 2.33, "quadrupole_coupling_mm_per_s": 1.68, "Vzz_1e21_V_per_m2": -3.83, "asymmetry": 0, "Vzz_axis": "along c"}}}, "ground_state": {"method": "r²SCAN", "program": "dft", "energy_above_hull_meV_per_atom": 61, "magnetic_order": "none"}, "notes_on_the_results": {"notes": ["By Löwdin's projections, Sb's valence shell holds 1.61 s and 3.73 p electrons, of which the p orbital along the axis of Vzz holds 1.27 electrons, and the two across it 1.23 each on average. These counts move charge from anions to cations, so they compare only between sites with like neighbours, and to about 0.03 electron. In our tests an imbalance of under 0.2 electron followed the gradient poorly. In a few test crystals an s electron was worth about −19 mm/s of shift, and a p electron +1."]}, "run_times": {"this_property": ["r²SCAN single point with electric field gradients (7 atoms, 3,872 k-points): 15 s on 16 vCPUs (AMD EPYC).", "r²SCAN single point with electric field gradients (7 atoms, 1,960 k-points): 32 s on 4 vCPUs (AMD EPYC).", "r²SCAN single point (7 atoms, 968 k-points): 26 s on 4 vCPUs (AMD EPYC).", "Together these used 7.9 vCPU-minutes."]}}